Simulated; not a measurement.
{"formula": "Na2NiVF7", "space_group": "Imma", "property": "lattice thermal conductivity", "of": {"temperature_K": 300}, "method": {"name": "harmonic phonons by finite displacements in r²SCAN+U", "program": "Our DFT code for the forces and phonopy 4.13 for the interpolation, with our own scripts for the force constants and sums", "known_error": "In our tests of r²SCAN, 11 of 136 crystals with a measured structure had an imaginary mode, and in 7 crystals whose lowest mode was at 20i to 73i cm⁻¹, VASP's lay within 9 cm⁻¹ of it."}, "notes": ["Wavevectors q are in the reciprocal axes of the conventional cell. After ≡ comes the shortest equivalent one.", "The remaining notes are on the crystal's structure and ground state.", "In our tests on five chlorides and bromides, the gap in r²SCAN with a U was up to 1.5 eV too narrow. We have tested no fluoride, whose gap may be several eV too narrow.", "r²SCAN+U can choose the wrong magnetic order, or give one to a crystal that really has none."], "values": {"conductivity_W_per_m_K": null}, "structure": {"cell": {"a": 7.221, "b": 10.253, "c": 7.434}, "sites": [["Na", "4a", 0, 0, 0], ["Na", "4c", 0.25, 0.25, 0.25], ["Ni", "4d", 0.25, 0.25, 0.75], ["V", "4b", 0, 0, 0.5], ["F", "4e", 0, 0.25, 0.8518], ["F", "8h", 0, 0.0913, 0.2691], ["F", "16j", 0.2014, 0.1167, 0.5608]], "relaxed_in": "r²SCAN+U (U = 2.4 eV on Ni and 1 eV on V)", "starting_structure": "a calculated one from the Materials Project"}, "ground_state": {"method": "r²SCAN+U", "program": "our DFT code", "energy_above_hull_meV_per_atom": 7, "magnetic_order": "ferrimagnetic"}, "notes_on_the_results": {"notes": ["No conductivity was calculated, since the Boltzmann equation needs every phonon to be real.", "There are imaginary modes at 5 of the 5 wavevectors that were calculated. The lowest calculated mode is 54i cm⁻¹ at the zone-boundary point q = (0, 0, 1) ≡ (0, 1, 0). It has 56% of its kinetic energy on Na and 42% on F, and moves the atoms mostly along b. Na moves furthest. So the crystal would distort at 0 K, unless zero-point motion prevents it. Heat can make such a structure stable, which harmonic phonons can't show."]}, "run_times": {"this_property": ["Our DFT code, r²SCAN+U single point, 93 runs (spin-polarised): from 25 s (22 atoms, 128 k-points) to 3.4 min (44 atoms, 64 k-points) on 16 vCPUs (AMD EPYC), summing to 3.4 h.", "Our DFT code, PBEsol+U single point, 5 runs (22 atoms, spin-polarised): from 9 s (3×3×3 k-mesh, light settings) to 31 s (5×5×5 k-mesh) on 4 vCPUs (AMD EPYC), summing to 96 s.", "Our DFT code, PBEsol+U search for the lowest filling of the orbitals, 2 runs (22 atoms, 2×2×2 k-mesh, spin-polarised, light settings): 10 to 84 s each on 4 vCPUs (AMD EPYC).", "Our DFT code, PBEsol+U relaxation (22 atoms, 45 k-points, spin-polarised, 5 steps): 15 s on 16 vCPUs (AMD EPYC).", "Our DFT code, PBEsol+U single point with band energies, 2 runs (22 atoms, 5×5×5 k-mesh, spin-polarised): 13 s (bands at 8 k-points) and 16 s (bands at 55 k-points) on 16 vCPUs (AMD EPYC).", "Our DFT code, PBEsol+U DFPT permittivity and Born charges with their ground state (22 atoms, 72 k-points, further k-points of its own for the field's response, spin-polarised): 2.3 min on 16 vCPUs (AMD EPYC).", "phonopy, phonon spectrum and thermal properties from given force constants (22 atoms): 21 s on 4 vCPUs (Intel Xeon).", "phonopy, phonon density of states from given force constants (22 atoms): 7 s on 4 vCPUs (Intel Xeon).", "Together these used 56 vCPU-hours."]}}